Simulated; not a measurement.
{"formula": "MnGa2S4", "space_group": "I-4", "property": "surface energy and band edges", "of": {"face": "(1 2 1)", "terminations": ["Mn, with S at 0.31 Å beneath it as cut", "S, with Ga at 0.38 Å and S at 0.72 Å beneath it as cut"]}, "method": {"name": "r²SCAN on a slab", "program": "dft"}, "notes": ["The cut breaks 4.7 Ga–S (2.28 to 2.29 Å) and 3.1 Mn–S (2.42 Å) bonds per nm², for the two new faces together.", "The slab's two sides differ, so its energy and stress are their means, and any pair of numbers is in the order of the terminations.", "The slab is bare and stoichiometric. A learned potential (PET-OMat) chose its cut.", "The remaining notes are on the crystal's structure and ground state.", "r²SCAN can choose the wrong magnetic order, or give one to a crystal that really has none."], "caution": "Some of these results are doubtful; see the notes after them.", "values": {"mean_surface_energy_J_per_m2": null, "ionisation_energy_eV": null, "electron_affinity_eV": null}, "structure": {"cell": {"a": 5.457, "c": 10.281}, "sites": [["Mn", "2a", 0, 0, 0], ["Ga", "2b", 0, 0, 0.5], ["Ga", "2c", 0, 0.5, 0.25], ["S", "8g", 0.2394, 0.24, 0.369]], "relaxed_in": "r²SCAN", "starting_structure": "a calculated one from the Materials Project", "slab": {"atoms": 70, "thickness_A": 23.7, "surface_cell": {"a": 6.43, "b": 10.04, "gamma": 87.0}}}, "ground_state": {"method": "r²SCAN", "program": "dft", "energy_above_hull_meV_per_atom": 0, "magnetic_order": "antiferromagnetic"}, "notes_on_the_results": {"notes": ["As cut, the slab has an electric field inside, from a polar cut or from charge that passes between its sides, and it wasn't relaxed. Another termination of this face needn't have one. Such a field tilts a slab's levels, and makes its energy depend on its thickness. So its figures are unreliable, and none is given as a value.", "The remaining notes are on the crystal's structure and ground state.", "Without a U, the gap in r²SCAN of a compound with moments on an open d shell can be several times too narrow."], "on_the_method": {"known_error": "None applies, since it gives no value."}}, "run_times": {"this_property": ["The learned potential PET-OMat, first guess at the structure, which DFT may not use (14 atoms): 12 s on 4 vCPUs (AMD EPYC).", "The learned potential PET-OMat, screening and relaxations of candidate slabs, 6 runs (at most 96 atoms): from 47 s (1 face) to 3.4 min (13 faces) on 16 vCPUs, summing to 10 min.", "r²SCAN single point, 26 runs (spin-polarised): from 9 s (14 atoms, 48 k-points) to 5.4 min (140 atoms, 4 k-points, cell with vacuum) on 16 vCPUs (AMD EPYC), summing to 42 min.", "r²SCAN single point, 4 runs (spin-polarised, cell with vacuum): from 3.5 min (70 atoms, 45 k-points) to 20 min (140 atoms, 30 k-points) on 32 vCPUs, summing to 34 min.", "r²SCAN single point (14 atoms, 36 k-points, spin-polarised): 20 s on 4 vCPUs (AMD EPYC 9R45).", "r²SCAN relaxation in a fixed cell, 4 runs (4 k-points, spin-polarised, cell with vacuum): from 84 s (56 atoms, 5 steps) to 5.1 min (126 atoms, 5 steps) on 16 vCPUs (AMD EPYC), summing to 11 min.", "r²SCAN single point with band energies, 2 runs (4 k-points, bands at 14 k-points, spin-polarised, cell with vacuum): 5.1 min (84 atoms) and 10 min (126 atoms) on 16 vCPUs (AMD EPYC).", "r²SCAN single point with band energies (14 atoms, 24 k-points, bands at 1 k-point, spin-polarised): 16 s on 4 vCPUs (AMD EPYC).", "HSE06 single point with band energies (14 atoms, 24 k-points, bands at 3 k-points, spin-polarised): 67 s on 16 vCPUs (AMD EPYC).", "HSE06 single point, 2 runs (spin-polarised, cell with vacuum): 48 min (84 atoms, 2 k-points) and 70 min (56 atoms, 4 k-points) on 32 vCPUs.", "Together these used 102 vCPU-hours.", "These runs were for 8 cuts of its faces together."]}}